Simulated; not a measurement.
{"formula": "Mg4NiPd3", "space_group": "R-3m", "property": "orbital make-up of the electronic states", "method": {"name": "r²SCAN, with Löwdin's projections of the states", "program": "our DFT code", "known_error": "In our tests on 61 crystals, our DFT code and VASP agreed within 0.05 eV on a centre and 1 point on a share nine times in ten, but another choice of orbitals often changes a share by 10 to 60% of itself, and typically moves a centre by 0.1 eV, or by 0.3 for an early metal's d and 0.7 for a metal's p."}, "notes": ["Our DFT code projects the states on free atoms' orbitals, made orthogonal by Löwdin's method, and our own script averages over energy, so counts and shares are approximate.", "A shell's centre is the mean energy of the middle 80% of its filled states, over all its element's atoms, and its marks are the means around their 10% and 90% points. Its count includes its share of the bonds, so a formally empty shell has one too.", "Energies are from the Fermi level, and states are counted down to −12 eV. A shell may have gaps between its marks, so its centre is a mean and needn't be a level. Weight in a distant band can pull a mark far out, and the centre too.", "Densities of states are of both spins, and are converged to about 5%, except beside narrow peaks and in dips. Those at the Fermi level are averaged over about 0.1 eV, so beside a steep edge they take in its tail."], "caution": "Some of these results are doubtful; see the notes after them.", "values": {"filled_shells": {"Ni 3d": {"electrons_per_atom": 9.1, "centre_eV": -1.45, "lower_mark_eV": -2.5, "upper_mark_eV": -1.0}, "Pd 4d": {"electrons_per_atom": 9.7, "centre_eV": -3.35, "lower_mark_eV": -4.5, "upper_mark_eV": -2.2}}, "states_at_the_fermi_level_per_eV_per_atom": 0.48, "mean_states_per_eV_per_atom_in_ranges_from_the_fermi_level": {"−1.5 to 0 eV": 0.78, "−0.3 to 0 eV": 0.45, "0 to 0.3 eV": 0.42, "0 to 1.5 eV": 0.33}, "shares_at_the_fermi_level_percent": {"Ni 3d": 22, "Pd 4d": 19, "the rest": 59}, "states_at_the_fermi_level_per_eV_per_atom_of_its_element": {"Ni 3d": 0.83, "Pd 4d": 0.24}}, "structure": {"cell": {"a": 4.415, "c": 21.653}, "sites": [["Mg", "6c", 0, 0, 0.1234], ["Mg", "6c", 0, 0, 0.3736], ["Ni", "3a", 0, 0, 0], ["Pd", "3b", 0, 0, 0.5], ["Pd", "6c", 0, 0, 0.2507]], "relaxed_in": "r²SCAN", "starting_structure": "a calculated one from the Alexandria database"}, "ground_state": {"method": "r²SCAN", "program": "our DFT code", "energy_above_hull_meV_per_atom": 30, "magnetic_order": "none"}, "notes_on_the_results": {"notes": ["Within 1.5 eV of the Fermi level the density of states, per eV and atom and averaged over about 0.1 eV, is highest (2.56) at −1.40 eV. It stays above half of that from −1.58 to −1.23 eV, which reaches beyond those 1.5 eV. Within 1.5 eV of the Fermi level it is lowest (0.18) at −0.45 eV.", "The rest of the states lies in shells that aren't named, such as most elements' outer s, or in no orbital, as between the atoms. At the Fermi level it is so large that the named shells are a poor description. Most metals' empty p shells aren't projected on, so their neighbours' counts and shares take in part of that weight."]}, "run_times": {"this_property": ["Our DFT code, r²SCAN single point with density of states (8 atoms, 10×10×10 k-mesh, 17×17×17 k-mesh for the density of states): 25 s on 16 vCPUs (AMD EPYC)."]}}